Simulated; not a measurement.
{"formula": "Hf2Ni3Zn", "space_group": "P4mm", "property": "optical response and colour of a metal", "method": {"name": "r²SCAN", "program": "dft", "known_error": "In our tests on 21 metals, its reflectance near 633 nm missed the measured one by 4 percentage points in the median, but by 19 to 28 in copper, TiN and AuAl₂, and in an earlier test by 38 in VN."}, "notes": ["The spectrum is that of independent particles, without local fields or spin–orbit coupling. The free electrons' damping isn't calculated, but taken as 0.1 eV. The transitions between bands are smeared by 0.1 eV, and their lifetimes, which would smooth peaks and dips, are left out.", "A reflectance is a flat surface's at normal incidence, and the colour is that of its mirror reflection in daylight. They and ε are means over polarisations. The film is free-standing and has that mean ε, and the sunlight is AM1.5G. The sphere is far smaller than the wavelength, and a value for a range is a mean over photon energy.", "The lowest plasmon is taken as the first energy at which ε₁ rises through zero with an ε₂ under 2, or under 5 if that zero is sharp. The strongest peak of energy loss can lie far higher. Over 8 eV ε₁ often grazes zero, so the plasmon can be many eV wide, and another zero could have counted. Its energy hasn't been tested against measurement."], "values": {"unscreened_plasma_energy_of_free_electrons_eV": 3.52, "least_unscreened_plasma_energy_over_polarisations_eV": 2.54, "polarisation_of_plasmon_and_onset": "across c", "lowest_plasmon_eV": 14.86, "interband_onset_eV": null, "reflectance_percent": {"450 nm": 48, "550 nm": 47, "633 nm": 46, "650 nm": 46}, "permittivity_at_633_nm": {"ε1": 12, "ε2": 17}, "interband_ε2": {"0.5 eV": 32, "0.75 eV": 19, "1 eV": 11, "1.25 eV": 16, "1.5 eV": 16, "2 eV": 17, "3 eV": 20, "5 eV": 9.5}, "colour_CIELAB": {"L*": 74, "a*": 0, "b*": -1, "C*": 1}, "sunlight_absorbed_by_an_opaque_piece_percent": 51, "daylight_through_a_10_nm_film_percent": 23, "width_of_hyperbolic_range_eV": 0.0, "absorption_of_a_small_sphere_in_water_um2_per_um3": {"400 to 700 nm": 8.8, "700 to 1350 nm": 5.2}, "mean_interband_ε2_from_800_to_2500_nm": 17}, "structure": {"cell": {"a": 3.26, "c": 8.183}, "sites": [["Hf", "1a", 0, 0, 0], ["Hf", "1b", 0.5, 0.5, 0.4688], ["Ni", "1a", 0, 0, 0.3155], ["Ni", "1a", 0, 0, 0.6542], ["Ni", "1b", 0.5, 0.5, 0.143], ["Zn", "1b", 0.5, 0.5, 0.8013]], "relaxed_in": "r²SCAN", "starting_structure": "a calculated one from the Open Quantum Materials Database"}, "ground_state": {"method": "r²SCAN", "program": "dft", "energy_above_hull_meV_per_atom": 72, "magnetic_order": "none"}, "notes_on_the_results": {"notes": ["The free electrons' plasma energy is 3.52 eV (3.9 across c and 2.5 along c). The plasmon is given for light polarised across c, where the crystal conducts best. That polarisation's ε₁ first rises through zero at 1.00 eV, but with an ε₂ of 12 that is too damped to count as a plasmon. The lowest zero that is sharp, or has little loss, is the plasmon at 14.86 eV.", "Up to 8 eV, the mean ε₂ of the transitions between bands has a local peak of 24 at 3.3 eV. For light polarised across c, the ε₂ of the transitions between bands is already over 1 at 0.3 eV, the lowest energy that is looked at, so no onset is given. A clear window, in which it stays under 1 just above the plasmon, is looked for only where the plasmon lies under 5 eV.", "Between 0.5 and 5 eV, a small sphere of it in water absorbs with its most prominent peak at 0.99 eV, where its cross-section for each volume is 6.3 μm² per μm³ and ε is −0.97 + 13i for the polarisation that absorbs most. By 5 eV that cross-section has risen further, to 55. The sphere's plasmon needs ε₁ near −3.5 and a small ε₂.", "From 3.29 eV to 3.64 eV, ε₁ is negative for one polarisation and positive for another, and that is the widest of several such stretches. But to count as hyperbolic it has to be larger in size than ε₂ in both, and no such range is 0.05 eV wide. Within that stretch it comes nearest at 3.47 eV, where ε is 2.5 + 24i across c and −2.4 + 22i along c."]}, "run_times": {"this_property": ["r²SCAN single point with independent-particle optics (6 atoms, 726 k-points, 363-point k-mesh for the optics, 113 bands, k·p interpolation between the k-points): 60 s on 4 vCPUs (AMD EPYC)."]}}